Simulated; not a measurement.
{"material": "amorphous SiO₂/largely crystalline HfO₂ with an oxide layer of 50% Be and 50% In", "family": "dipole layers between amorphous silica and largely crystalline hafnia", "design": {"dopant": "Be", "codopant": "In", "share": 50}, "added_cations_1e14_per_cm2": {"Be": 3.63, "In": 3.63}, "method": "Learned potentials made this structure. NEP89 quenched the two films, and PET-MAD relaxed them, and then, with every mass set to 25 u, melted the middle of the stack at 5000 K, held it at 3200 K for 4.5 ps, cooled it to 1400 K in 9 ps and then to 100 K, and relaxed it. r²SCAN at 500 eV (PAW, Γ point, dipole correction) then relaxed it for up to 12 steps, towards 0.12 eV/Å. Atoms tagged 0 stayed where the potentials put them, and those tagged 2 moved as one body. The undoped stacks' and crystalline oxides' values were calculated beforehand in the DFT code, with the same PAW files. A threshold shift is the vacuum step of a blank, which is the same stack with a layer of HfO₂, less this stack's.", "check_against_measurements": "This method missed its check: for six elements, differences between mean shifts were 0.32 V off, where 0.25 was allowed and predicting no change gives 0.44. That supports a large change's direction, and not its size. The other quantities are unchecked. No measured shift was compared for Be. No measured shift was compared for In.", "limits": "There is no silicon channel, gate metal or fixed charge, and the layer was put at the interface by hand. The potentials have no explicit long-range electrostatics. PET-MAD's energies favour large dipoles more than r²SCAN's do, so it probably exaggerates differences between layers. The slab's free faces can set its gap. The melt's height is fixed by an assumed volume for each oxide, which the added thickness mostly repeats.", "note": "This is one small glass. Its step scatters from glass to glass by 0.6 to 1.2 V, depending on the layer, so only the mean of many is a prediction. A state's shares are as the DFT code divides it among the atoms, and another division would give other shares.", "zero_of_the_shifts": "The blank only adds HfO₂ to HfO₂, which should shift nothing, yet its vacuum step lies 0.26 ± 0.05 V from that of the stack with no layer, for an unknown cause. So the zero of these shifts is unsure by about that much, and those from the blank were mostly more negative than the measured ones. This layer's mean shift is negative from the blank and positive from the stack with no layer, so the calculation doesn't show which way it moves a threshold.", "threshold_shift_of_all_cells_V": {"mean": -0.078, "standard_error": 0.077, "cells": 125, "mean_from_the_stack_with_no_layer": 0.182}, "r2SCAN": {"vacuum_step_hafnia_less_silica_eV": -1.535, "slab_gap_eV": 3.509, "highest_filled_state_shares": {"O": 0.94, "Si": 0.02, "Hf": 0.02, "Be": 0.02, "In": 0.01}, "lowest_empty_state_shares": {"O": 0.53, "Si": 0.02, "Hf": 0.11, "Be": 0.01, "In": 0.33}, "threshold_shift_V": 0.12, "largest_force_left_eV_per_angstrom": 0.116, "dopants": {"Be": {"effective_coordination_number": 3.05, "oxygen_bond_angstrom": 1.577, "share_of_its_oxygens_on_Si": 0.73, "share_of_its_oxygens_on_Hf": 0.18}, "In": {"effective_coordination_number": 4.77, "oxygen_bond_angstrom": 2.127, "share_of_its_oxygens_on_Si": 0.47, "share_of_its_oxygens_on_Hf": 0.53}}, "Si_O_Si_bridges": 41, "oxygens_on_one_Si": 14, "O_O_bonds": 0}, "structure_from_the_learned_potentials": {"cell_angstrom": [10.5, 10.5, 28.0], "elements": "O O O O O Si Si O Si Si Si O Si Si O O O Si O Si Si O O Si Si Si O O O O O Si O O O O O O O O Si O O O Si O O O O O O O O Si O O O Si Si O Si Si Si O Si O Si O O O O O Hf O O O Hf O Hf O O O O O O O Hf O O O Hf Hf O O O O Hf O O O O O O Hf Hf O Hf O Hf O O Hf O O Hf Hf O O Hf O Hf O Hf O Hf O Hf O O Hf O Hf O O Hf O O O O O O O Hf Hf O Be O Be O In Be O In O Be O O In O In O O", "tags": "101011000000111100101101001100010011001110100001010111001011010010110110211222221212112212212221212111111112222111222112211211122212121221211211111111111111111111", "positions_angstrom": [[1.547, 9.119, 11.096], [6.463, 9.793, 5.098], [0.161, 5.249, 12.325], [7.145, 3.904, 5.479], [4.675, 4.461, 14.526], [9.355, 0.76, 8.877], [5.062, 9.721, 5.936], [4.737, 3.018, 6.022], [2.286, 0.317, 6.015], [1.471, 7.931, 7.284], [6.609, 5.971, 8.371], [3.157, 4.156, 7.752], [0.009, 4.503, 13.777], [9.606, 5.857, 11.239], [1.353, 8.196, 8.881], [10.315, 2.874, 13.805], [5.326, 6.929, 7.996], [5.747, 4.28, 6.213], [2.93, 6.512, 12.811], [3.699, 2.698, 7.212], [0.334, 8.626, 10.09], [3.364, 4.047, 12.22], [3.79, 0.089, 5.379], [4.738, 3.914, 12.974], [8.681, 3.822, 6.046], [6.807, 9.943, 8.365], [9.918, 9.897, 9.637], [4.048, 8.639, 10.732], [4.597, 8.189, 5.826], [6.177, 4.528, 7.764], [0.676, 4.201, 8.39], [3.599, 1.737, 9.749], [8.748, 3.639, 7.666], [8.982, 10.395, 5.159], [1.495, 0.723, 14.818], [6.7, 5.875, 9.949], [1.889, 9.407, 6.727], [8.011, 6.479, 7.65], [9.769, 2.167, 9.576], [7.719, 0.711, 8.838], [2.17, 4.273, 9.086], [4.516, 2.015, 8.43], [7.179, 2.83, 15.158], [9.978, 0.842, 7.375], [9.97, 1.032, 5.759], [5.452, 10.163, 7.475], [8.366, 7.775, 5.336], [2.435, 2.841, 9.841], [2.732, 6.909, 7.032], [5.343, 7.77, 17.632], [0.962, 0.732, 5.151], [3.208, 0.178, 12.558], [4.686, 1.735, 10.938], [0.421, 0.174, 13.626], [9.45, 2.54, 5.4], [2.49, 1.681, 6.889], [6.079, 7.52, 11.873], [7.912, 9.303, 5.677], [5.594, 8.872, 11.107], [6.455, 9.147, 9.739], [9.066, 6.73, 6.39], [6.682, 6.037, 11.555], [4.341, 6.862, 6.687], [4.889, 5.607, 5.782], [4.655, 0.907, 12.326], [9.337, 5.275, 5.709], [9.755, 3.679, 8.944], [4.98, 2.205, 13.375], [0.046, 7.358, 6.721], [2.359, 5.44, 10.16], [10.07, 7.323, 10.649], [7.828, 9.237, 7.31], [9.632, 9.417, 21.362], [10.474, 2.932, 16.47], [3.323, 3.114, 16.371], [0.244, 0.667, 21.083], [6.963, 7.667, 22.453], [5.812, 2.417, 22.892], [4.372, 2.415, 21.373], [3.004, 9.408, 22.835], [1.805, 8.178, 18.041], [0.56, 5.917, 22.898], [3.909, 2.259, 19.199], [5.812, 5.92, 22.892], [5.184, 1.02, 16.675], [1.963, 0.582, 17.691], [6.964, 4.168, 22.458], [3.002, 5.912, 22.846], [4.209, 9.487, 19.256], [0.245, 4.165, 21.086], [9.629, 2.417, 21.365], [3.5, 4.239, 18.118], [2.967, 0.665, 20.887], [5.492, 4.165, 21.077], [3.003, 2.408, 22.851], [5.721, 10.163, 12.163], [9.63, 5.917, 21.361], [1.598, 3.587, 18.499], [0.56, 2.414, 22.902], [2.719, 0.358, 9.925], [8.429, 3.997, 17.715], [9.392, 0.373, 14.306], [0.704, 9.091, 13.736], [8.988, 2.221, 15.311], [6.979, 4.079, 18.954], [3.111, 5.898, 17.022], [3.612, 7.55, 18.54], [5.494, 7.663, 21.067], [4.375, 5.913, 21.372], [2.97, 7.653, 20.887], [8.251, 2.421, 22.83], [10.331, 7.784, 18.195], [10.015, 2.079, 19.229], [10.26, 6.211, 16.718], [1.712, 7.662, 22.472], [1.71, 4.162, 22.478], [8.22, 4.167, 20.873], [0.042, 9.057, 16.513], [8.866, 9.258, 15.67], [8.22, 0.671, 20.873], [6.961, 0.668, 22.456], [10.018, 6.003, 19.236], [1.678, 1.64, 19.184], [8.251, 9.418, 22.823], [10.298, 4.512, 17.81], [4.119, 5.789, 19.331], [5.241, 0.667, 18.586], [2.967, 4.155, 20.894], [0.561, 9.415, 22.9], [4.377, 9.413, 21.364], [8.651, 7.584, 14.843], [1.712, 0.663, 22.474], [9.276, 4.989, 14.659], [0.248, 7.668, 21.078], [5.33, 2.826, 15.81], [5.812, 9.417, 22.886], [8.252, 5.921, 22.825], [8.502, 0.685, 16.715], [8.222, 7.665, 20.871], [8.351, 8.124, 17.446], [6.881, 5.97, 19.263], [5.49, 0.667, 21.071], [8.504, 0.687, 18.725], [6.916, 7.857, 18.762], [6.857, 9.923, 18.895], [2.776, 5.377, 11.67], [1.469, 4.675, 14.556], [1.906, 0.314, 11.473], [6.843, 1.977, 18.989], [3.11, 6.03, 14.909], [9.299, 6.321, 15.396], [8.218, 6.051, 12.026], [2.001, 9.578, 16.19], [0.672, 0.815, 12.196], [2.854, 9.307, 10.13], [9.346, 4.76, 10.077], [5.921, 4.764, 12.226], [1.681, 2.698, 15.274], [3.085, 8.22, 15.065], [2.587, 8.516, 12.992], [9.692, 9.526, 19.245], [5.5, 3.924, 17.519]]}, "structure_after_r2SCAN": {"cell_angstrom": [10.5, 10.5, 28.0], "elements": "O O O O O Si Si O Si Si Si O Si Si O O O Si O Si Si O O Si Si Si O O O O O Si O O O O O O O O Si O O O Si O O O O O O O O Si O O O Si Si O Si Si Si O Si O Si O O O O O Hf O O O Hf O Hf O O O O O O O Hf O O O Hf Hf O O O O Hf O O O O O O Hf Hf O Hf O Hf O O Hf O O Hf Hf O O Hf O Hf O Hf O Hf O Hf O O Hf O Hf O O Hf O O O O O O O Hf Hf O Be O Be O In Be O In O Be O O In O In O O", "tags": "101011000000111100101101001100010011001110100001010111001011010010110110211222221212112212212221212111111112222111222112211211122212121221211211111111111111111111", "positions_angstrom": [[1.539, 9.15, 11.063], [6.463, 9.793, 5.098], [0.188, 5.301, 12.239], [7.145, 3.904, 5.479], [4.664, 4.531, 14.45], [9.343, 0.782, 8.87], [5.062, 9.721, 5.936], [4.737, 3.018, 6.022], [2.286, 0.317, 6.015], [1.471, 7.931, 7.284], [6.609, 5.971, 8.371], [3.157, 4.156, 7.752], [0.029, 4.554, 13.685], [9.594, 5.894, 11.19], [1.358, 8.216, 8.874], [10.328, 2.93, 13.693], [5.326, 6.929, 7.996], [5.747, 4.28, 6.213], [2.922, 6.561, 12.735], [3.699, 2.698, 7.212], [0.324, 8.656, 10.066], [3.365, 4.086, 12.151], [3.79, 0.089, 5.379], [4.729, 3.95, 12.915], [8.681, 3.822, 6.046], [6.807, 9.943, 8.365], [9.908, 9.92, 9.619], [4.043, 8.676, 10.724], [4.597, 8.189, 5.826], [6.177, 4.528, 7.764], [0.676, 4.201, 8.39], [3.593, 1.746, 9.737], [8.748, 3.639, 7.666], [8.982, 10.395, 5.159], [1.453, 0.798, 14.727], [6.699, 5.9, 9.944], [1.889, 9.407, 6.727], [8.011, 6.479, 7.65], [9.756, 2.183, 9.578], [7.709, 0.724, 8.826], [2.17, 4.279, 9.074], [4.516, 2.015, 8.43], [7.165, 2.911, 15.038], [9.978, 0.842, 7.375], [9.97, 1.032, 5.759], [5.452, 10.163, 7.475], [8.366, 7.775, 5.336], [2.438, 2.854, 9.839], [2.732, 6.909, 7.032], [5.306, 7.86, 17.459], [0.962, 0.732, 5.151], [3.194, 0.212, 12.524], [4.689, 1.731, 10.914], [0.4, 0.247, 13.523], [9.45, 2.54, 5.4], [2.49, 1.681, 6.889], [6.073, 7.538, 11.871], [7.912, 9.303, 5.677], [5.587, 8.892, 11.107], [6.458, 9.16, 9.746], [9.066, 6.73, 6.39], [6.686, 6.062, 11.545], [4.341, 6.862, 6.687], [4.889, 5.607, 5.782], [4.646, 0.928, 12.31], [9.337, 5.275, 5.709], [9.75, 3.688, 8.938], [4.954, 2.247, 13.338], [0.046, 7.358, 6.721], [2.363, 5.474, 10.11], [10.036, 7.362, 10.601], [7.828, 9.237, 7.31], [9.608, 9.524, 21.211], [10.42, 3.001, 16.366], [3.32, 3.18, 16.284], [0.22, 0.774, 20.932], [6.939, 7.774, 22.302], [5.788, 2.524, 22.741], [4.348, 2.522, 21.222], [2.98, 9.516, 22.684], [1.763, 8.287, 17.891], [0.536, 6.025, 22.747], [3.884, 2.361, 19.061], [5.788, 6.028, 22.741], [5.169, 1.097, 16.557], [1.924, 0.69, 17.564], [6.94, 4.275, 22.307], [2.978, 6.019, 22.695], [4.194, 9.58, 19.106], [0.221, 4.272, 20.935], [9.605, 2.524, 21.214], [3.482, 4.334, 18.01], [2.943, 0.773, 20.736], [5.468, 4.272, 20.925], [2.979, 2.515, 22.7], [5.713, 10.176, 12.178], [9.606, 6.024, 21.21], [1.572, 3.689, 18.357], [0.536, 2.522, 22.751], [2.716, 0.369, 9.885], [8.407, 4.158, 17.578], [9.361, 0.446, 14.162], [0.681, 9.161, 13.654], [8.97, 2.292, 15.17], [6.967, 4.204, 18.813], [3.061, 5.984, 16.906], [3.578, 7.646, 18.374], [5.47, 7.77, 20.916], [4.351, 6.02, 21.221], [2.946, 7.76, 20.736], [8.227, 2.528, 22.679], [10.285, 7.892, 18.054], [9.979, 2.192, 19.086], [10.249, 6.323, 16.573], [1.688, 7.77, 22.32], [1.686, 4.269, 22.327], [8.196, 4.274, 20.722], [-0.022, 9.157, 16.375], [8.809, 9.324, 15.499], [8.196, 0.778, 20.722], [6.937, 0.775, 22.305], [10.012, 6.104, 19.09], [1.651, 1.744, 19.051], [8.227, 9.525, 22.672], [10.286, 4.625, 17.661], [4.088, 5.906, 19.188], [5.229, 0.769, 18.464], [2.943, 4.262, 20.743], [0.537, 9.522, 22.748], [4.353, 9.521, 21.213], [8.654, 7.643, 14.684], [1.688, 0.77, 22.323], [9.286, 5.049, 14.552], [0.224, 7.775, 20.926], [5.329, 2.914, 15.72], [5.788, 9.524, 22.734], [8.228, 6.028, 22.674], [8.474, 0.78, 16.568], [8.198, 7.772, 20.719], [8.309, 8.197, 17.284], [6.827, 6.088, 19.173], [5.466, 0.774, 20.92], [8.478, 0.795, 18.571], [6.87, 7.956, 18.589], [6.836, 10.022, 18.75], [2.774, 5.418, 11.615], [1.47, 4.73, 14.484], [1.904, 0.342, 11.416], [6.828, 2.09, 18.845], [3.1, 6.096, 14.813], [9.305, 6.398, 15.256], [8.223, 6.078, 12.007], [1.941, 9.652, 16.065], [0.673, 0.882, 12.095], [2.843, 9.317, 10.094], [9.318, 4.792, 10.039], [5.938, 4.77, 12.184], [1.658, 2.756, 15.237], [3.08, 8.299, 14.979], [2.566, 8.561, 12.929], [9.652, 9.628, 19.096], [5.481, 4.04, 17.405]]}, "run_times": ["melt and quench of 2 cells with the learned potential PET-MAD, 64 runs (162 atoms): 2,107 to 5,176 s each on 4 vCPUs (AMD EPYC, Intel Xeon).", "r²SCAN relaxation, 128 runs (162 atoms): 114 to 849 s each on 16 vCPUs (AMD EPYC, Intel Xeon).", "HSE06 single point, 4 runs (162 atoms): 663 to 802 s each on 16 vCPUs (Intel Xeon)."]}